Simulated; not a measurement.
{"formula": "ZnNiTe", "space_group": "R3m", "property": "electric field gradients and quadrupole couplings", "method": {"name": "r²SCAN+rVV10", "program": "our DFT code", "known_error": "In our tests on 74 crystals, 83 quadrupole couplings of various elements lay typically 10% from the measured ones, and within 25% four times in five, though small ones can be far off."}, "notes": ["The gradients are for atoms at rest. Vzz is the tensor's principal value of largest size. A coupling is the size of eQVzz/h, for the isotope's tabulated quadrupole moment Q (Stone, IAEA, INDC(NDS)-0833, 2021). A site's number counts its element's sites in the structure's order.", "Spin–orbit coupling is left out, which can move the gradients at and beside Te. In our tests it moved some heavy elements' by next to nothing, and Bi's in Bi₂Se₃ by over half."], "caution": "Some of these results are doubtful; see the notes after them.", "structure": {"cell": {"a": 4.042, "c": 24.47}, "sites": [["Zn", "3a", 0, 0, 0], ["Zn", "3a", 0, 0, 0.3971], ["Ni", "3a", 0, 0, 0.1026], ["Ni", "3a", 0, 0, 0.7123], ["Te", "3a", 0, 0, 0.6098], ["Te", "3a", 0, 0, 0.8143]], "relaxed_in": "r²SCAN+rVV10", "starting_structure": "a calculated one from the Alexandria database"}, "values": {"sites": {"Zn1": {"Vzz_1e21_V_per_m2": -1.04, "asymmetry": 0.0, "Vzz_axis": "along c (towards a neighbouring Ni)", "isotope": "67Zn", "quadrupole_coupling_size_MHz": 3.08, "highest_NQR_line_MHz": 0.924}, "Zn2": {"Vzz_1e21_V_per_m2": 9.17, "asymmetry": 0.0, "Vzz_axis": "along c", "isotope": "67Zn", "quadrupole_coupling_size_MHz": 27.0, "highest_NQR_line_MHz": 8.11}, "Ni1": {"Vzz_1e21_V_per_m2": 0.2, "asymmetry": 0.0, "isotope": "61Ni", "quadrupole_coupling_size_MHz": 0.778, "highest_NQR_line_MHz": 0.389}, "Ni2": {"Vzz_1e21_V_per_m2": 2.22, "asymmetry": 0.0, "isotope": "61Ni", "quadrupole_coupling_size_MHz": 8.71, "highest_NQR_line_MHz": 4.35}, "Te1": {"Vzz_1e21_V_per_m2": 10.3, "asymmetry": 0.0}, "Te2": {"Vzz_1e21_V_per_m2": -0.61, "asymmetry": 0.0}}}, "ground_state": {"method": "r²SCAN+rVV10", "program": "our DFT code", "energy_above_hull_meV_per_atom": 72, "magnetic_order": "none"}, "notes_on_the_results": {"notes": ["The gradient at Ni1 and Ni2 is less sure than the known error says. In our repeats of gradients over 0.3 × 10²¹ V/m² that passed our other checks, our DFT code's and VASP's sizes differed by over a quarter at 17 of 48 sites of Ni and 12 of 44 of Ir, against 4% of all others.", "At Ni1, Ni2, Te1 and Te2, a coarser mesh of k-points may change the gradient by up to a quarter, or by 0.04 × 10²¹ V/m² where it is small."]}, "run_times": {"this_property": ["Our DFT code, r²SCAN+rVV10 single point with electric field gradients, 2 runs (6 atoms): 13 s (3,200 k-points) and 25 s (2,048 k-points) on 16 vCPUs."]}}